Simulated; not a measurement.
{"material": "amorphous SiO₂/largely crystalline HfO₂ with an oxide layer of 75% Lu and 25% Ho", "family": "dipole layers between amorphous silica and largely crystalline hafnia", "design": {"dopant": "Ho", "codopant": "Lu", "share": 75}, "added_cations_1e14_per_cm2": {"Ho": 1.81, "Lu": 5.44}, "method": "Learned potentials made this structure. NEP89 quenched the two films, and PET-MAD relaxed them, and then, with every mass set to 25 u, melted the middle of the stack at 5000 K, held it at 3200 K for 4.5 ps, cooled it to 1400 K in 9 ps and then to 100 K, and relaxed it. r²SCAN in our DFT code at 500 eV (PAW, Γ point, dipole correction) then relaxed it for up to 12 steps, towards 0.12 eV/Å. Atoms tagged 0 stayed where the potentials put them, and those tagged 2 moved as one body. The undoped stacks' and crystalline oxides' values were calculated beforehand in our DFT code, with the same PAW files. A threshold shift is the vacuum step of a blank, which is the same stack with a layer of HfO₂, less this stack's. The learned potential is poor for open 4f shells, so it melted Y in place of Ho, and only the DFT relaxation tells the two apart. There Ho is trivalent, with its 4f electrons held in the core, so their levels are left out of the gap.", "check_against_measurements": "This method missed its check: for six elements, differences between mean shifts were 0.32 V off, where 0.25 was allowed and predicting no change gives 0.44. That supports a large change's direction, and not its size. The other quantities are unchecked. No measured shift was compared for Ho. No measured shift was compared for Lu.", "limits": "There is no silicon channel, gate metal or fixed charge, and the layer was put at the interface by hand. The potentials have no explicit long-range electrostatics. PET-MAD's energies favour large dipoles more than r²SCAN's do, so it probably exaggerates differences between layers. The slab's free faces can set its gap. The melt's height is fixed by an assumed volume for each oxide, which the added thickness mostly repeats.", "note": "This is one small glass. Its step scatters from glass to glass by 0.6 to 1.2 V, depending on the layer, so only the mean of many is a prediction. A state's shares are as our DFT code divides it among the atoms, and another division would give other shares.", "caution": "Some of these results are doubtful; see the notes after them.", "zero_of_the_shifts": "The blank only adds HfO₂ to HfO₂, which should shift nothing, yet its vacuum step lies 0.26 ± 0.05 V from that of the stack with no layer, for an unknown cause. So the zero of these shifts is unsure by about that much, and those from the blank were mostly more negative than the measured ones. This layer's mean shift is negative from the blank and positive from the stack with no layer, so the calculation doesn't show which way it moves a threshold.", "threshold_shift_of_all_cells_V": {"mean": -0.136, "standard_error": 0.077, "cells": 128, "mean_from_the_stack_with_no_layer": 0.129}, "r2SCAN": {"vacuum_step_hafnia_less_silica_eV": -1.849, "slab_gap_eV": 3.681, "highest_filled_state_shares": {"O": 0.93, "Si": 0.03, "Hf": 0.0, "Lu": 0.05, "Ho": 0.0}, "lowest_empty_state_shares": {"O": 0.48, "Si": 0.0, "Hf": 0.51, "Lu": 0.01, "Ho": 0.0}, "threshold_shift_V": 0.256, "largest_force_left_eV_per_angstrom": 0.102, "dopants": {"Ho": {"effective_coordination_number": 4.75, "oxygen_bond_angstrom": 2.23, "share_of_its_oxygens_on_Si": 0.09, "share_of_its_oxygens_on_Hf": 0.91}, "Lu": {"effective_coordination_number": 5.08, "oxygen_bond_angstrom": 2.204, "share_of_its_oxygens_on_Si": 0.5, "share_of_its_oxygens_on_Hf": 0.59}}, "Si_O_Si_bridges": 41, "oxygens_on_one_Si": 14, "O_O_bonds": 0}, "structure_from_the_learned_potentials": {"cell_angstrom": [10.5, 10.5, 29.0], "elements": "O O O Si O Si O Si O O O Si Si O Si O Si O O Si O O O Si Si O O O Si Si O Si O Si O Si O Si O Si O O Si O Si O O O O Si O O O O O O O O O O Si O Si O Si O O O O O Si O O O O O Hf O Hf Hf Hf Hf O O O O Hf O O Hf O O Hf O O Hf O O Hf O O O Hf O O O O Hf O Hf Hf O O O Hf O Hf O Hf O Hf O O Hf O O O O O O O O O O Hf Hf O Hf O Hf O O Hf O Lu Lu Lu O Lu O O O O O O Lu Ho Lu O Ho O O O O", "tags": "00010110010111000001011011011100011010101001101101001010110000110101000111112111221121212222221222112111212122122211121211122221211211212212211211111111111111111111", "positions_angstrom": [[5.747, 2.725, 7.579], [1.735, 3.892, 5.61], [0.318, 4.396, 7.757], [6.12, 3.248, 9.051], [6.294, 5.914, 7.439], [3.633, 3.996, 10.529], [2.238, 4.017, 9.67], [0.259, 4.372, 6.129], [9.318, 0.576, 5.348], [5.658, 7.491, 11.915], [5.131, 6.697, 5.343], [0.235, 10.246, 11.064], [0.915, 4.879, 9.199], [1.257, 0.738, 11.831], [8.843, 1.992, 6.009], [10.344, 5.91, 5.726], [7.461, 5.685, 8.541], [9.013, 8.357, 5.988], [1.593, 8.544, 7.712], [2.992, 7.225, 15.025], [6.5, 4.325, 5.388], [5.329, 0.464, 12.288], [3.866, 8.612, 14.965], [5.953, 2.95, 5.99], [1.633, 8.05, 9.259], [3.699, 5.933, 15.714], [3.918, 0.04, 8.575], [10.233, 4.59, 10.273], [10.1, 4.871, 11.872], [4.295, 8.961, 8.9], [9.634, 3.344, 5.519], [9.035, 6.769, 6.19], [1.346, 0.962, 8.381], [9.966, 9.76, 13.905], [4.037, 2.648, 11.382], [6.416, 5.857, 5.809], [0.702, 8.965, 10.171], [2.049, 9.017, 6.23], [6.22, 2.032, 10.113], [10.226, 0.905, 8.412], [7.023, 6.542, 9.817], [4.352, 7.884, 7.682], [3.193, 3.701, 6.338], [1.296, 6.466, 9.237], [6.58, 7.895, 10.597], [0.735, 9.336, 5.372], [3.135, 8.348, 9.879], [3.452, 5.166, 11.628], [9.304, 1.963, 7.578], [5.524, 1.954, 11.604], [8.743, 6.346, 7.763], [9.842, 10.011, 7.685], [10.037, 3.479, 12.758], [4.4, 3.028, 5.425], [5.712, 8.921, 9.663], [3.531, 5.275, 6.819], [4.916, 4.243, 9.562], [1.539, 7.409, 15.655], [7.236, 1.981, 5.673], [2.794, 10.474, 6.337], [9.833, 9.723, 6.085], [7.792, 6.409, 5.235], [2.405, 5.481, 12.81], [0.914, 5.757, 12.255], [3.943, 6.858, 6.445], [9.875, 0.697, 10.002], [7.516, 4.09, 8.858], [7.828, 8.533, 11.336], [2.828, 7.73, 5.632], [3.059, 2.506, 7.46], [2.815, 0.906, 7.69], [6.59, 2.633, 12.642], [0.952, 1.666, 18.223], [3.887, 9.504, 17.444], [2.633, 0.457, 19.77], [4.028, 2.462, 17.569], [0.461, 5.743, 23.335], [9.408, 5.416, 15.038], [7.39, 3.81, 19.192], [0.525, 0.08, 19.48], [2.212, 8.408, 22.23], [7.46, 5.744, 23.335], [2.292, 4.3, 13.915], [2.476, 8.101, 20.081], [7.461, 6.996, 21.751], [5.639, 8.509, 20.14], [9.21, 8.407, 22.233], [9.421, 3.76, 19.631], [7.458, 4.272, 21.947], [5.707, 3.156, 22.237], [0.459, 9.522, 21.947], [9.209, 4.596, 23.762], [7.462, 0.492, 23.341], [7.458, 1.746, 21.759], [5.21, 0.552, 19.589], [0.46, 0.491, 23.341], [5.715, 9.844, 23.762], [2.21, 4.594, 23.764], [2.845, 3.656, 15.777], [2.099, 1.923, 15.233], [7.463, 9.525, 21.944], [1.108, 5.694, 19.345], [6.046, 2.399, 16.655], [0.696, 9.529, 17.873], [5.705, 1.788, 23.713], [4.854, 3.619, 15.424], [2.208, 7.036, 23.702], [0.804, 3.564, 18.792], [5.71, 7.039, 23.705], [3.959, 5.744, 23.333], [10.115, 6.972, 15.82], [3.957, 4.271, 21.945], [9.208, 9.843, 23.765], [9.212, 1.786, 23.713], [3.946, 9.468, 19.436], [9.272, 0.712, 19.774], [5.698, 5.441, 15.806], [2.208, 1.784, 23.716], [9.721, 6.555, 19.546], [5.708, 4.598, 23.759], [3.991, 2.12, 19.528], [9.259, 8.364, 20.12], [5.628, 3.321, 20.111], [2.208, 3.154, 22.24], [0.46, 6.995, 21.75], [3.96, 6.996, 21.749], [2.213, 9.842, 23.76], [9.277, 8.408, 14.573], [9.212, 7.037, 23.707], [6.81, 9.26, 17.823], [2.429, 3.476, 20.044], [0.46, 1.744, 21.758], [6.563, 4.439, 17.396], [6.407, 9.105, 14.2], [9.208, 3.156, 22.239], [2.982, 6.123, 20.009], [3.957, 1.745, 21.758], [5.713, 8.408, 22.231], [6.001, 7.235, 16.559], [3.962, 0.491, 23.34], [3.965, 9.524, 21.946], [7.825, 5.811, 19.395], [5.588, 9.211, 16.239], [0.46, 4.271, 21.948], [6.989, 0.9, 13.942], [7.733, 7.43, 13.131], [4.686, 8.997, 12.925], [6.714, 5.721, 14.186], [0.769, 1.822, 13.522], [0.864, 10.166, 14.602], [8.744, 5.649, 12.274], [9.55, 6.91, 17.658], [7.442, 2.633, 15.233], [7.208, 2.019, 18.262], [4.412, 6.245, 18.816], [6.392, 7.17, 18.667], [1.945, 0.037, 16.524], [8.125, 4.112, 13.828], [9.151, 0.681, 13.97], [7.355, 10.47, 19.597], [10.038, 9.428, 12.32], [2.942, 6.92, 13.406], [1.456, 4.22, 17.064], [5.701, 0.664, 15.7]]}, "structure_after_r2SCAN": {"cell_angstrom": [10.5, 10.5, 29.0], "elements": "O O O Si O Si O Si O O O Si Si O Si O Si O O Si O O O Si Si O O O Si Si O Si O Si O Si O Si O Si O O Si O Si O O O O Si O O O O O O O O O O Si O Si O Si O O O O O Si O O O O O Hf O Hf Hf Hf Hf O O O O Hf O O Hf O O Hf O O Hf O O Hf O O O Hf O O O O Hf O Hf Hf O O O Hf O Hf O Hf O Hf O O Hf O O O O O O O O O O Hf Hf O Hf O Hf O O Hf O Lu Lu Lu O Lu O O O O O O Lu Ho Lu O Ho O O O O", "tags": "00010110010111000001011011011100011010101001101101001010110000110101000111112111221121212222221222112111212122122211121211122221211211212212211211111111111111111111", "positions_angstrom": [[5.747, 2.725, 7.579], [1.735, 3.892, 5.61], [0.318, 4.396, 7.757], [6.085, 3.305, 9.029], [6.294, 5.914, 7.439], [3.593, 4.154, 10.468], [2.188, 4.082, 9.649], [0.259, 4.372, 6.129], [9.318, 0.576, 5.348], [5.718, 7.643, 11.88], [5.131, 6.697, 5.343], [0.241, 10.336, 11.062], [0.869, 4.943, 9.182], [1.23, 0.889, 11.793], [8.843, 1.992, 6.009], [10.344, 5.91, 5.726], [7.461, 5.685, 8.541], [9.013, 8.357, 5.988], [1.593, 8.544, 7.712], [2.848, 7.528, 14.856], [6.5, 4.325, 5.388], [5.256, 0.658, 12.251], [3.753, 8.883, 14.801], [5.953, 2.95, 5.99], [1.634, 8.096, 9.27], [3.544, 6.261, 15.598], [3.918, 0.04, 8.575], [10.16, 4.689, 10.231], [10.02, 5.087, 11.8], [4.302, 8.969, 8.883], [9.634, 3.344, 5.519], [9.035, 6.769, 6.19], [1.346, 0.962, 8.381], [9.917, 10.024, 13.884], [3.959, 2.842, 11.38], [6.416, 5.857, 5.809], [0.749, 9.05, 10.195], [2.049, 9.017, 6.23], [6.131, 2.105, 10.1], [10.226, 0.905, 8.412], [7.01, 6.567, 9.797], [4.352, 7.884, 7.682], [3.193, 3.701, 6.338], [1.261, 6.523, 9.23], [6.626, 7.96, 10.534], [0.735, 9.336, 5.372], [3.151, 8.36, 9.874], [3.407, 5.4, 11.484], [9.304, 1.963, 7.578], [5.432, 2.134, 11.577], [8.743, 6.346, 7.763], [9.842, 10.011, 7.685], [9.93, 3.73, 12.735], [4.4, 3.028, 5.425], [5.732, 8.966, 9.609], [3.531, 5.275, 6.819], [4.885, 4.329, 9.495], [1.389, 7.711, 15.451], [7.236, 1.981, 5.673], [2.794, 10.474, 6.337], [9.833, 9.723, 6.085], [7.792, 6.409, 5.235], [2.345, 5.734, 12.653], [0.843, 5.984, 12.119], [3.943, 6.858, 6.445], [9.846, 0.732, 9.991], [7.516, 4.09, 8.858], [7.891, 8.631, 11.212], [2.828, 7.73, 5.632], [3.059, 2.506, 7.46], [2.815, 0.906, 7.69], [6.49, 2.858, 12.588], [0.68, 2.212, 18.11], [3.65, 9.998, 17.259], [2.405, 1.016, 19.55], [3.784, 2.948, 17.383], [0.208, 6.39, 23.146], [9.179, 5.767, 14.914], [7.17, 4.272, 19.041], [0.252, 0.624, 19.388], [1.959, 9.054, 22.041], [7.207, 6.391, 23.146], [2.245, 4.578, 13.771], [2.212, 8.707, 19.913], [7.208, 7.643, 21.562], [5.411, 9.098, 19.972], [8.957, 9.054, 22.044], [9.191, 4.263, 19.533], [7.206, 4.919, 21.758], [5.454, 3.803, 22.048], [0.206, 10.169, 21.758], [8.956, 5.243, 23.573], [7.209, 1.138, 23.152], [7.205, 2.392, 21.57], [4.97, 1.11, 19.418], [0.207, 1.137, 23.152], [5.462, 10.491, 23.573], [1.957, 5.24, 23.575], [2.718, 4.054, 15.698], [1.894, 2.348, 15.187], [7.21, 10.172, 21.755], [0.852, 6.252, 19.192], [5.893, 2.772, 16.483], [0.425, 10.055, 17.808], [5.452, 2.435, 23.524], [4.747, 3.994, 15.264], [1.956, 7.683, 23.513], [0.564, 4.117, 18.629], [5.457, 7.686, 23.516], [3.706, 6.39, 23.144], [9.998, 7.24, 15.742], [3.704, 4.917, 21.756], [8.955, 10.489, 23.576], [8.959, 2.433, 23.524], [3.716, 10.024, 19.247], [9.004, 1.25, 19.679], [5.56, 5.828, 15.669], [1.955, 2.43, 23.526], [9.465, 7.102, 19.424], [5.455, 5.245, 23.57], [3.749, 2.671, 19.36], [8.976, 8.93, 19.936], [5.365, 3.907, 19.928], [1.955, 3.8, 22.051], [0.207, 7.642, 21.56], [3.708, 7.643, 21.56], [1.96, 10.488, 23.571], [9.177, 8.722, 14.583], [8.96, 7.684, 23.518], [6.577, 9.723, 17.668], [2.186, 4.036, 19.867], [0.207, 2.39, 21.569], [6.413, 4.833, 17.231], [6.319, 9.391, 14.124], [8.955, 3.802, 22.05], [2.714, 6.723, 19.858], [3.704, 2.391, 21.568], [5.46, 9.054, 22.042], [5.81, 7.621, 16.458], [3.709, 1.138, 23.151], [3.712, 10.17, 21.757], [7.596, 6.297, 19.248], [5.372, 9.589, 16.078], [0.207, 4.917, 21.758], [6.915, 1.126, 13.872], [7.746, 7.674, 13.092], [4.642, 9.161, 12.776], [6.596, 6.016, 14.063], [0.691, 2.084, 13.42], [0.766, 10.52, 14.615], [8.666, 5.875, 12.167], [9.32, 7.382, 17.535], [7.374, 2.885, 15.163], [6.976, 2.455, 18.163], [4.154, 6.832, 18.691], [6.179, 7.688, 18.561], [1.724, 0.581, 16.532], [7.959, 4.361, 13.704], [9.068, 0.919, 13.802], [7.108, 10.979, 19.397], [10.069, 9.541, 12.344], [2.862, 7.188, 13.239], [1.259, 4.725, 16.898], [5.514, 1.034, 15.556]]}, "notes_on_the_results": {"known_limit": "Where our DFT code holds a lanthanide's 4f shell in the core, it uses pslibrary's PAW files with an added f projector. That projector was set by agreement with VASP, so a repeat in VASP isn't wholly independent. "}, "run_times": ["melt and quench of 2 cells with the learned potential PET-MAD, 64 runs (164 atoms): 2,231 to 6,120 s each on 4 vCPUs (AMD EPYC, Intel Xeon).", "r²SCAN relaxation in our DFT code, 128 runs (164 atoms): 119 to 1,340 s each on 16 vCPUs (AMD EPYC, Intel Xeon).", "HSE06 single point in our DFT code, 4 runs (164 atoms): 562 to 1,025 s each on 16 vCPUs (AMD EPYC, Intel Xeon)."]}